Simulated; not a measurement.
{"film": "amorphous In–Ga oxide (In:Ga = 1:5)", "defect": "an oxygen vacancy", "method": "Plane-wave PAW DFT in VASP 6.6.1, with the potentials In_d, Ga_d_GW, Zn, O and H, at 450 eV, in a periodic amorphous cell of about 72 metal atoms, made self-consistent at the one k-point (¼, ¼, ¼). Each run begins with a rough one in PBEsol, which in a charged cell gives a BRMIX warning, as it starts from neutral atoms. Every run is a single point at a structure that r²SCAN relaxed in our DFT code, in a cell that a learned potential had quenched. A defect's structure is a minimum from a search about one site. It needn't be the lowest there, nor its charge the stable one. The cell has one defect for about 100 O, and a uniform background cancels any charge. Its O are matched to the perfect film's by the least movement, which also names any vacant site, and a distance from the defect is from the nearest of that site and its H. r²SCAN and LAK are meta-GGAs, and HSE06 is a screened hybrid. A shift is a core electron's binding energy, as XPS sees it, less its element's mean in the perfect cell. An initial-state shift has no hole, and is that of the depth of r²SCAN's 1s level, for the metals too. A shift with the hole comes from the cost in total energy of taking an electron from one atom's O 1s, In 3d, Ga 2p or Zn 2p shell and out of the cell, while the valence electrons relax, without spin, and the atoms and the other core electrons are held. That cost less the 1s level's depth is set against its mean over eight O, or two atoms of that metal, drawn at random from the perfect cell, and the difference is added to the initial-state shift. A defect's cell is aligned with the perfect one on the levels of the half of the atoms that lie furthest from the defect. The atoms described are any hydroxyl's O, the nearest metal to any H on metal and, where electrons are trapped, the nearby metal or pair of metals whose spheres gain most s electrons in r²SCAN. Beside an H, those must also match the metals that hold the electrons in our DFT code. If that leaves no O or no metal, the most changed one is added, which is that within 4 Å whose 1s level the defect moves most, up or down. In, Ga and Zn count as bonded to O within 2.65, 2.35 and 2.5 Å, and to H within 2.45, 2.2 and 2.25, and H to O within 1.3.", "film's_making": "The film is modelled by 8 cubic, periodic and stoichiometric cells of 180 atoms, with no surface and no hydrogen of their own. A learned potential cooled each from a melt, at 10 K/ps from 1,900 to 700 K, at no pressure. r²SCAN relaxed the cells to zero pressure, though a cube keeps a shear stress of about 1 GPa, and aged them: it put a vacancy (neutral, and +2) or a proton at each O, or a hydride beside each metal atom, relaxed, undid that and relaxed again, and kept any form that was over 0.04 eV lower with no O–O or metal–metal bond. A wider search can still find lower ones. A sputtered or ALD film isn't made so, and its structure may differ.", "known_errors": "An initial-state shift can have the wrong sign beside a defect: in our first 450 or so defects, r²SCAN's hole added 0.4 to 1.0 eV at a hydroxyl, and took 0.3 to 1.0 eV from a metal with trapped electrons, 0.2 ± 0.1 from a hydride's metal and 0.1 ± 0.2 from an O beside a vacancy. Beside a charged defect that was alone, with no free carriers, the shifts would be roughly 0.2 eV higher for each positive charge and lower for each negative one, which can be 100% of them, and that isn't added. The few drawn atoms leave the zero of the shifts with a hole unsure by about 0.04 eV, or 8% of a shift of 0.5 eV. In five defects' cells, a cutoff of 600 eV or four k-points moved r²SCAN's shifts by at most 0.01 eV, or 2% of their mean size. Between gases, such shifts were within about 5% of those of PySCF with all electrons, though each metal had only two or three gases. No larger cell was tried, and no second code has repeated a film.", "lab_check": "Against hydroxyls' measured O 1s shifts in eight crystalline hydroxides and oxyhydroxides, r²SCAN's were 14% (0.16 eV) off on average, mostly too small, which passes our bar of 25%. LAK's and HSE06's were 12% off. In amorphous InGaZnO₄, ZnGa₂O₄ and ZnAl₂O₄, seven separations of O 1s from a metal's line, less the same in that metal's own oxide, were 92% (0.23 eV) off in r²SCAN, which misses that bar, though the sources themselves scatter by 0.1 to 0.3 eV. The shifts of metal–metal bonds in GaSe and InSe had the right sign and were 33% too small, but are too few for a test. No shift at a vacancy or a hydride was checked.", "series": "XPS shifts: oxygen vacancies in amorphous In–Ga oxide (In:Ga = 1:5)", "cell": {"name": "cell 2, site 84", "atoms_with_no_defect": "In12 Ga60 O108", "side_Å": 12.98, "film's_density_g/cm³": 5.5}, "charge": "0", "metals_about_the_vacant_site_in_the_perfect_film": "In2Ga2", "atoms_within_4_Å_of_the_defect_or_described_below,_by_their_numbers_in_this_cell,_xyz_in_Å": "the vacant site: 0.00 0.00 0.00; In 1: 1.18 1.53 -0.51; In 6: -0.86 1.00 1.54; Ga 24: 1.55 -0.94 1.00; O 83: 0.36 -2.33 0.69; Ga 22: -1.10 -2.21 -0.56; O 177: 2.01 -1.36 -1.30; O 73: 0.86 -0.18 2.63; O 134: 2.58 0.65 0.85; O 172: -2.33 1.68 0.13; O 155: -2.60 -1.30 -0.19; O 121: 0.60 0.73 -2.80; Ga 58: 0.89 -1.11 -2.74; O 157: -0.67 -2.02 -2.34; O 105: 1.11 2.76 1.36; In 0: -1.38 2.08 -2.23; O 152: 0.21 3.11 -1.56; O 148: -2.65 0.49 -2.38; O 80: -2.36 0.14 2.82; O 111: 2.96 1.72 -1.69; O 153: 3.20 -1.87 0.95; Ga 16: 2.34 1.74 2.58; In 10: -3.91 0.39 -0.67", "atoms": [{"line": "O 1s of atom 105", "is": "the most changed O within 4 Å", "neighbours_(and_how_many_O_each_metal_has)": "Ga at 1.83 Å (4 O), Ga at 2.01 Å (5 O), In at 2.24 Å (5 O)", "from_the_defect_Å": 3.27, "in_the_perfect_film": "Ga at 1.88 Å (4 O), Ga at 2.08 Å (6 O), In at 2.25 Å (6 O), In at 2.40 Å (6 O)", "moved_from_there_Å": 0.25, "initial-state_shift_in_r²SCAN_eV": -0.28, "of_which_the_change_from_the_perfect_film_eV": -0.46, "shift_with_the_hole_eV": {"r²SCAN": -0.61, "LAK": -0.62, "HSE06": -0.65}}, {"line": "In 3d of atom 6", "is": "a metal with a share of the trapped electrons", "neighbours": "O at 2.15, 2.15, 2.28 and 2.35 Å; nearest metal In at 2.94 Å", "from_the_defect_Å": 2.03, "in_the_perfect_film": "O at 2.12, 2.13, 2.15, 2.21, 2.28 and 2.40 Å; nearest metal Ga at 3.10 Å", "moved_from_there_Å": 0.14, "s_electrons_gained_in_r²SCAN": 0.13, "initial-state_shift_in_r²SCAN_eV": 0.23, "of_which_the_change_from_the_perfect_film_eV": 0.12, "shift_with_the_hole_eV": {"r²SCAN": -0.43, "LAK": -0.42, "HSE06": -0.49}}, {"line": "In 3d of atom 1", "is": "a metal with a share of the trapped electrons", "neighbours": "O at 2.13, 2.14, 2.15, 2.24 and 2.49 Å; nearest metal Ga at 2.92 Å", "from_the_defect_Å": 2.0, "in_the_perfect_film": "O at 2.09, 2.10, 2.11, 2.17, 2.25 and 2.39 Å; nearest metal Ga at 2.92 Å", "moved_from_there_Å": 0.24, "s_electrons_gained_in_r²SCAN": 0.08, "initial-state_shift_in_r²SCAN_eV": -0.12, "of_which_the_change_from_the_perfect_film_eV": 0.01, "shift_with_the_hole_eV": {"r²SCAN": -0.68, "LAK": -0.71, "HSE06": -0.75}}], "other_atoms_within_4_Å": {"columns": "the atom (and its neighbours), its distance from the defect in Å, its initial-state shift in r²SCAN, and the change in that from the perfect film, in eV", "rows": ["Ga 24 (4 O, was 6 O) 2.07 0.21 0.43", "O 83 (Ga3) 2.45 0.50 0.45", "Ga 22 (4 O, was 5 O) 2.53 0.17 0.20", "O 177 (Ga2, was Ga3) 2.75 -0.44 0.06", "O 73 (InGa2, was InGa3) 2.78 -0.04 -0.20", "O 134 (InGa3) 2.79 -0.36 -0.01", "O 172 (In3Ga) 2.87 -0.20 -0.11", "O 155 (In2Ga) 2.92 -0.41 0.23", "O 121 (In2Ga2) 2.96 0.03 0.00", "Ga 58 (4 O) 3.09 -0.35 0.06", "O 157 (InGa2) 3.16 -0.10 0.20", "In 0 (6 O) 3.35 -0.04 -0.10", "O 152 (In2Ga) 3.49 -0.49 -0.21", "O 148 (In2Ga) 3.59 -0.24 -0.07", "O 80 (InGa2) 3.68 -0.04 -0.05", "O 111 (InGa2) 3.82 -0.20 -0.15", "O 153 (Ga4) 3.83 0.10 0.09", "Ga 16 (5 O, was 6 O) 3.89 -0.16 -0.09", "In 10 (6 O) 3.99 -0.34 -0.02"]}, "initial-state_shifts_in_r²SCAN_of_the_cell's_107_O": {"mean_change_from_the_perfect_film_of_the_14_within_4_Å_eV": -0.02, "greatest_eV": {"here": 1.12, "at_the_same_sites_in_the_perfect_film": 1.13}, "number_over_+0.8_eV": {"here": 2, "at_the_same_sites_in_the_perfect_film": 2}}, "mean_seconds_for_one_hole_on_16_vCPUs,_with_the_last_two_starting_from_r²SCAN's_orbitals": {"the start in PBEsol": 285, "r²SCAN": 439, "LAK": 597, "HSE06": 3166}, "run_times": ["r²SCAN ground state, with core levels and field gradients, in VASP, 2 runs (179 to 180 atoms): 579 to 622 s each on 16 vCPUs (Intel Xeon).", "single points with a core hole in r²SCAN, then LAK, then HSE06, in VASP, 3 runs (179 atoms): 4,028 to 4,990 s each on 16 vCPUs (AMD EPYC).", "LAK ground state, with core levels and field gradients, in VASP (179 atoms): 838 s on 16 vCPUs (AMD EPYC).", "HSE06 ground state, with core levels and field gradients, in VASP (179 atoms): 2,979 s on 16 vCPUs (AMD EPYC)."]}